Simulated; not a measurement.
{"formula": "AgAu14Ga", "space_group": "Amm2", "property": "relaxed structure and formation energy", "method": {"name": "r²SCAN", "program": "dft", "known_error": "On alloys and other crystals with few anions or none in our tests, it missed measured formation enthalpies by 0.05 eV per atom and volumes by 1.5% on average. Its competing phases and elements may have used any of our builds. Put on one zero, their energies agreed within 0.13 meV per atom in nine of ten, but about one magnetic run in fifty ended in another state."}, "notes": ["A learned potential took the relaxation's first steps, and DFT finished it. No distortion of lower symmetry was looked for, except any that an order of spins or orbitals brings, so the crystal may be unstable against one.", "The values with spin–orbit coupling rest on a further run, with no atom moved. All the others leave it out.", "The hull is built from a list of measured and predicted phases of these elements, in the same method. Most of those were relaxed by a learned potential and then loosely by DFT, which in a few left the potential's cell as it was.", "In our tests the cohesive energies of 22 transition metals missed by 0.4 eV per atom on average, and a compound carries its elements' errors in proportion.", "The states at the Fermi level are averaged over about 0.1 eV.", "A label such as Au1 counts that element's sites, in the structure's order.", "The formation energy is relative to fcc Ag, fcc Au and α-Ga.", "Our list of phases has no other structure of this formula, so none was compared."], "values": {"formation_energy_eV_per_atom": -0.02, "energy_above_hull_meV_per_atom": 25, "cohesive_energy_eV_per_atom": 3.37, "band_gap_eV": 0.0, "states_at_fermi_level_per_eV_per_atom": 0.31, "unenhanced_sommerfeld_coefficient_mJ_per_K2_per_mol_of_atoms": 0.74, "density_g_per_cm3": 17.48, "volume_Å3_per_atom": 17.43, "magnetic_order": "none", "formation_energy_with_spin_orbit_eV_per_atom": -0.02, "band_gap_with_spin_orbit_eV": 0.0, "states_at_fermi_level_with_spin_orbit_per_eV_per_atom": 0.32, "dimensions_of_bonding": 3, "is_polar": true, "nearest_neighbours_Å": {"Au–Ga": 2.86, "Au–Au": 2.87, "Ag–Au": 2.88}, "neighbours": {"Ag": "10 Au at 2.88 to 2.92 Å and 2 Ga at 2.93 Å [anticuboctahedron]", "Au1, Au2 and Au6": "12 Au at 2.88 to 2.96 Å [anticuboctahedron]", "Au3": "11 Au at 2.87 to 2.96 Å and 1 Ga at 2.89 Å [cuboctahedron]", "Au4": "11 Au at 2.89 to 2.93 Å and 1 Ag at 2.92 Å [cuboctahedron]", "Au5": "2 Ga at 2.87 and 2.92 Å, 8 Au at 2.88 to 2.94 Å and 2 Ag at 2.89 and 2.90 Å [anticuboctahedron]", "Au7": "1 Ga at 2.86 Å, 10 Au at 2.87 to 2.95 Å and 1 Ag at 2.88 Å [cuboctahedron]", "Ga": "10 Au at 2.86 to 2.92 Å and 2 Ag at 2.93 Å [anticuboctahedron]"}, "lowest_mixture_of_other_formulas": [{"formula": "AgAu8", "space_group": "I4/mmm", "share_of_atoms": 0.562, "formation_energy_eV_per_atom": -0.028, "structure_is_from": "Alexandria"}, {"formula": "Au", "share_of_atoms": 0.281}, {"formula": "Au3Ga2", "space_group": "Pnma", "share_of_atoms": 0.156, "formation_energy_eV_per_atom": -0.187, "structure_is_from": "Alexandria"}], "energy_above_that_mixture_meV_per_atom": 25}, "structure": {"cell": {"a": 9.522, "b": 5.865, "c": 9.987}, "sites": [["Ag", "2a", 0, 0, 0], ["Au", "2b", 0.5, 0, 0.1627], ["Au", "2b", 0.5, 0, 0.6623], ["Au", "4c", 0.2452, 0, 0.3328], ["Au", "4c", 0.2507, 0, 0.8322], ["Au", "4d", 0, 0.2492, 0.7504], ["Au", "4e", 0.5, 0.2484, 0.4134], ["Au", "8f", 0.2453, 0.2485, 0.5808], ["Ga", "2a", 0, 0, 0.5031]], "relaxed_in": "r²SCAN", "before_relaxation": {"source": "a calculated one from the Alexandria database", "space_group": "Amm2", "cell": {"a": 9.534, "b": 5.928, "c": 10.197}, "sites": [["Ag", "2a", 0, 0, 0], ["Au", "2b", 0.5, 0, 0.1665], ["Au", "2b", 0.5, 0, 0.6657], ["Au", "4c", 0.2455, 0, 0.3354], ["Au", "4c", 0.2514, 0, 0.8341], ["Au", "4d", 0, 0.2488, 0.7506], ["Au", "4e", 0.5, 0.2486, 0.4169], ["Au", "8f", 0.2465, 0.2488, 0.583], ["Ga", "2a", 0, 0, 0.5031]]}}, "notes_on_the_results": {"notes": ["The relaxed crystal is itself among the listed phases, one from Alexandria.", "No lower state came from starting with parallel spins."]}, "run_times": {"relaxation_and_ground_state": ["The learned potential PET-MAD, first guess at the structure, which DFT may not use (16 atoms): 15 s on 4 vCPUs (Intel Xeon).", "r²SCAN single point, 2 runs (16 atoms): 32 s (32 k-points, spin-polarised) and 37 s (120 k-points, light settings) on 4 vCPUs (Intel Xeon).", "r²SCAN single point, 3 runs (16 atoms): from 29 s to 37 s (both of those: 120 k-points, spin-polarised, light settings) on 16 vCPUs, summing to 95 s.", "r²SCAN relaxation, 2 runs (16 atoms): 37 s (144 k-points, 7 steps) and 1.9 min (768 k-points, 5 steps) on 16 vCPUs (Intel Xeon).", "r²SCAN single point with band energies (16 atoms, 180 k-points, bands at 154 k-points): 77 s on 16 vCPUs (Intel Xeon).", "r²SCAN single point with density of states (16 atoms, 75 k-points, 600-point k-mesh for the density of states): 17 s on 16 vCPUs (AMD EPYC).", "r²SCAN+SOC single point with density of states (16 atoms, 75 k-points, 600-point k-mesh for the density of states): 3.1 min on 16 vCPUs (Intel Xeon).", "Together these used 2.4 vCPU-hours."]}}